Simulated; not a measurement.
{"subject": "A step of wet etching: the Hf–N bond of Hf(NH₂)₃–NHHf(NH₂)₃, attacked in water by HCl, with 3 further water molecules", "context": "The cluster is a free molecule that stands for one site of a nitrogen-rich nitride of Hf, with no lattice to hold it. A metal starts with at most four neighbours here, fewer than it has in many solids, and so may react far more easily than its film. Its levels include its uptake of water, which is taken to be fast, so they aren't like for like with a nonmetal's. It can take up only the case's own few waters, which it shares with any second metal, so it may still have too few. The etchant is met in hydrochloric acid and the SC-2 clean. Clusters and etchants are crossed systematically, so this needn't be a workable etch, and one step's rate isn't a film's etch rate.", "cluster_smiles": "[NH2][Hf]([NH2])([NH2])[NH:2][Hf:1]([NH2])([NH2])[NH2]", "etchant_smiles": "[ClH:3]", "numbered_atoms": "1 is the centre, 2 leaves it, and 3 or an atom like it attacks. Protons on N, O, S and halogens are free to move, so the names are of the starting forms.", "total_charge": 0, "method": {"search": "A learned potential (OrbMol-v2), with a correction for the solvent that we fitted to DFT, searched at random for the complexes, intermediates and saddles, with protons passing directly or by way of the other molecules. It kept only paths on which the named etchant breaks the named bond, though a water may bind the centre too, and which leave the cluster's other bonds whole. So an attack by another of the molecules, on another bond or on a capping group may be faster. It also left out structures with a further bridge to a metal, which can be much lower. Most of that search ran on a quicker network that we taught to copy the potential, which then refined the lowest. A second search tried more of the waters on each metal, and other ways of sharing them and their protons, at the minima and saddles of the likelier paths, and a third did so again at those that then seemed to decide the barrier. DFT converged those that seemed clearly lower, and ωB97M-V chose among them. B3LYP-D4 binds each of a metal's ligands about 10 kJ/mol more weakly than ωB97M-V. That, and its liking for H₃O⁺, were then allowed for in choosing those forms, the paths and the side wells. All structures are closed shells, so no path by way of radicals, or of the solid's own electrons and holes, was searched.", "structures_and_vibrations": "B3LYP-D4 in PySCF, in a C-PCM continuum of water with SMD's radii (but at least 2 Å for metals), then converged the lowest candidates, followed each saddle downhill to both its ends by relaxations in short steps, and gave the vibrations, by differences of its forces. Its basis is def2-SVP on H to F, and def2-TZVP on heavier atoms without the main groups' f functions, with diffuse functions on N, chalcogens and halogens. Every structure, vibration and energy here is from DFT or beyond. ", "energies": "Final energies are single points by PySCF, in the def2-TZVPD basis with density fitting, in SMD's continuum of water at 25 °C, with SMD18's radii for Br and I and at least 2 Å for each metal. Elements past Kr have def2's scalar-relativistic core potentials, and there is no other relativity, no spin–orbit coupling and no counterpoise correction. The second continuum is C-PCM, with 1.2 times the van der Waals radii (1.32 Å for H, and at least 2.4 Å for metals) and no surface tensions. The values in a vacuum are on the same structures. There most ions with two or more negative charges don't bind their last electrons, which only the basis holds in. CCSD(T) is a composite estimate of its basis limit in a vacuum, with ωB97M-V's solvation energy added: Hartree–Fock in quadruple zeta, MP2's correlation extrapolated from triple and quadruple zeta (both by PySCF), and Psi4's DLPNO-CCSD(T) less its local MP2 in triple zeta, with its normal cut-offs, but for a tight one on pairs and looser ones on triples. The bases are jun-cc-pV(n+d)Z for H, B to F and Al to Cl, cc-pwCVnZ for the d block, and aug-cc-pwCVnZ less its highest diffuse shell for the heavier p block, with core potentials from Cu on. The d block's outer cores and the heavier p block's d shells are correlated, and other cores are frozen. On 14 small reactions of ours, the local approximation was 0.014 eV (0.6% of their mean size) from canonical CCSD(T) on average, and at most 0.04 eV (3%), and bound every complex a little too weakly.", "charges_and_bond_orders": "Charges, Wiberg's bond orders (both in intrinsic atomic orbitals) and frontier levels are ωB97M-V's in SMD. Atoms are numbered by their lines in that point's own structure, and angles are in degrees.", "free_energies": "A free energy adds to each method's energy the zero-point and thermal terms of a rigid rotor and harmonic oscillator, with Grimme's free-rotor entropy for soft modes, at 1 mol/L. Each state is the lowest arrangement that was found for it, with no symmetry number or entropy of conformers, so values are for one bond. Changes of conformer and of hydrogen bonds, the moves of protons away from an intermediate's centre or within the reactants' and products' complexes, and a metal's uptake of water are all taken to be fast.", "barriers_and_rates": "The barrier is the largest rise in free energy along the path, from the separate reactants, their complex, or any intermediate that is reached before that rise's top. B3LYP-D4, with estimated thermal terms, judges which minima off the path are so reached. But where such a minimum seemed deep enough to raise the barrier, and its way in lay within about 30 kJ/mol of that top, ωB97M-V at 25 °C settles it for all methods. Every method's barrier is along the path that is lowest by ωB97M-V, which needn't be its own lowest. Rates are Eyring's, with no tunnelling or recrossing. The continuum is that of pure water at 25 °C at every temperature, which is a rough stand-in for a hot or concentrated bath, and its own entropy is counted in the energy. Bringing molecules together costs a gas's entropy here, so a barrier from the separate reactants probably grows too fast with temperature, by roughly 15 kJ/mol in 100 K, and these rates give no reliable activation energy."}, "known_errors": "These calculations missed their check against measurements, in every method. On 31 measured rates of molecules in water, ωB97M-V's barriers are 13 kJ/mol (17%) off on average, which is over a hundredfold in rate. It orders 49 of 53 clearly different pairs of molecules' rates rightly, but its differences are about as far off as the measured ones are large. Against 19 etch rates of Si, Ge and their compounds, each taken as one site's barrier, it's 27 kJ/mol (30%) off, and orders only 16 of 21 clear pairs rightly, so it doesn't predict selectivities. Its 22 activation energies are 30 kJ/mol (51%) too low on average. No molecule tested an oxidation, fluoride's attack on Si, or any bond of Si or Ge but Si–O, and nothing tested HfO₂, ZrO₂, a low-k film or any III–V compound but AlN. For metals, ωB97M-V's barriers are 15 kJ/mol (29%) too low on average for eight exchanges on dissolved Al and Ga. Against nine etch rates of metals' oxides they are 44 (54%) too low, and order only 8 of 14 clear pairs rightly. In our own tests, three new searches in place of the one, with an earlier and less thorough way of following them up, moved 102 barriers by 4 kJ/mol (6%) on average, 13 of them by over 10, and by at most 26. Converging and vibrating the structures again in a triple-zeta basis on every atom moved 21 smaller cases' barriers by 1.2 kJ/mol (1.4%) on average, and by at most 4. The forces leave out the grid's response. Adding it, on a finer grid, moved 34 structures' free energies by 0.3 kJ/mol on average (0.4% of a typical barrier), and by at most 3.", "separate_reactants": {"about": "The zero of every level is the cluster alone at 1 mol/L, and the etchant together with its waters at 1 mol/L, each in the continuum. That leaves out the coming together of Cl⁻ and H₃O⁺ from a dilute bath, whose free energy is +22 kJ/mol by ωB97M-V at 1 mol/L, from three waters round each. Its metal has taken up no more water there, so the other levels include any that it then binds.", "cluster": {"centre": "Hf6", "centre's_charge": 1.6, "centre's_neighbours": [{"atoms": "Hf6–N5", "group": "NH(Hf), which leaves", "length_ang": 2.068, "bond_order": 0.91, "charge": -1.07, "hydrogen_bonds_accepted": 0}, {"atoms": "Hf6–N7", "group": "NH₂", "length_ang": 2.078, "bond_order": 0.91, "charge": -1.01, "hydrogen_bonds_accepted": 0, "angle_from_the_leaving_atom": 111}, {"atoms": "Hf6–N8", "group": "NH₂", "length_ang": 2.075, "bond_order": 0.92, "charge": -1.01, "hydrogen_bonds_accepted": 0, "angle_from_the_leaving_atom": 110}, {"atoms": "Hf6–N9", "group": "NH₂", "length_ang": 2.07, "bond_order": 0.95, "charge": -1.0, "hydrogen_bonds_accepted": 0, "angle_from_the_leaving_atom": 111}], "highest_filled_eV": -8.891, "lowest_empty_eV": 0.683}, "etchant_with_its_waters": {"molecules": "Cl⁻ + H₃O⁺ + 2 H₂O", "highest_filled_eV": -9.665}}, "mechanism": "binding first: the metal takes a new group, beside its waters or in place of one, and the bond breaks afterwards", "lowest_path_found": [{"point": "the reactants' complex", "molecules": "Hf₂H₂₀N₇O₃⁺ + Cl⁻", "free_energy_at_25_C_kJ_per_mol": {"ωB97M-V": -424.3, "PBE0-D3(BJ)": -408.9, "r²SCAN-D4": -421.5, "LC-ωPBE-D3(BJ)": -445.3, "ωB97M-V in C-PCM": -411.8}, "energy_without_thermal_terms_by_ωB97M-V_kJ_per_mol": -544.7, "centre": "Hf6", "centre's_charge": 1.58, "centre's_neighbours": [{"atoms": "Hf6–N5", "group": "NH₂(Hf), which leaves", "length_ang": 2.3, "bond_order": 0.45, "charge": -0.97, "hydrogen_bonds_accepted": 0}, {"atoms": "Hf6–N7", "group": "NH₃", "length_ang": 2.332, "bond_order": 0.4, "charge": -0.8, "hydrogen_bonds_accepted": 0, "angle_from_the_leaving_atom": 79}, {"atoms": "Hf6–N8", "group": "NH₃", "length_ang": 2.34, "bond_order": 0.39, "charge": -0.8, "hydrogen_bonds_accepted": 0, "angle_from_the_leaving_atom": 81}, {"atoms": "Hf6–N9", "group": "NH₂", "length_ang": 2.081, "bond_order": 0.95, "charge": -0.98, "hydrogen_bonds_accepted": 0, "angle_from_the_leaving_atom": 138}, {"atoms": "Hf6–O12", "group": "O", "length_ang": 1.851, "bond_order": 1.55, "charge": -0.97, "hydrogen_bonds_accepted": 1, "angle_from_the_leaving_atom": 113}]}, {"point": "saddle 1", "what": "Between the two ends of its descents, Hf6–Cl10 forms.", "unstable_mode_per_cm": "29i", "that_mode_mostly_changes": ["Hf6–Cl10"], "free_energy_at_25_C_kJ_per_mol": {"ωB97M-V": -414.2, "PBE0-D3(BJ)": -396.4, "r²SCAN-D4": -410.8, "LC-ωPBE-D3(BJ)": -434.6, "ωB97M-V in C-PCM": -409.2}, "energy_without_thermal_terms_by_ωB97M-V_kJ_per_mol": -532.9, "centre": "Hf6", "centre's_charge": 1.57, "centre's_neighbours": [{"atoms": "Hf6–N5", "group": "NH₂(Hf), which leaves", "length_ang": 2.271, "bond_order": 0.49, "charge": -0.95, "hydrogen_bonds_accepted": 0}, {"atoms": "Hf6–N7", "group": "NH₃", "length_ang": 2.347, "bond_order": 0.39, "charge": -0.8, "hydrogen_bonds_accepted": 0, "angle_from_the_leaving_atom": 151}, {"atoms": "Hf6–N8", "group": "NH₃", "length_ang": 2.357, "bond_order": 0.37, "charge": -0.82, "hydrogen_bonds_accepted": 0, "angle_from_the_leaving_atom": 79}, {"atoms": "Hf6–N9", "group": "NH₂", "length_ang": 2.082, "bond_order": 0.94, "charge": -0.99, "hydrogen_bonds_accepted": 0, "angle_from_the_leaving_atom": 98}, {"atoms": "Hf6–Cl10", "group": "Cl", "length_ang": 3.929, "bond_order": 0.05, "charge": -0.89, "hydrogen_bonds_accepted": 2, "angle_from_the_leaving_atom": 97}, {"atoms": "Hf6–O12", "group": "O", "length_ang": 1.851, "bond_order": 1.54, "charge": -0.95, "hydrogen_bonds_accepted": 1, "angle_from_the_leaving_atom": 101}]}, {"point": "intermediate 1", "what": "an intermediate with the bond whole, and a new group other than water on the metal", "molecules": "Hf₂H₂₀N₇O₃Cl", "free_energy_at_25_C_kJ_per_mol": {"ωB97M-V": -455.0, "PBE0-D3(BJ)": -428.2, "r²SCAN-D4": -445.8, "LC-ωPBE-D3(BJ)": -475.5, "ωB97M-V in C-PCM": -450.6}, "energy_without_thermal_terms_by_ωB97M-V_kJ_per_mol": -572.9, "centre": "Hf6", "centre's_charge": 1.43, "centre's_neighbours": [{"atoms": "Hf6–N5", "group": "NH₂(Hf), which leaves", "length_ang": 2.28, "bond_order": 0.48, "charge": -0.95, "hydrogen_bonds_accepted": 0}, {"atoms": "Hf6–N7", "group": "NH₃", "length_ang": 2.374, "bond_order": 0.36, "charge": -0.79, "hydrogen_bonds_accepted": 0, "angle_from_the_leaving_atom": 159}, {"atoms": "Hf6–N8", "group": "NH₃", "length_ang": 2.411, "bond_order": 0.32, "charge": -0.81, "hydrogen_bonds_accepted": 0, "angle_from_the_leaving_atom": 84}, {"atoms": "Hf6–N9", "group": "NH₂", "length_ang": 2.099, "bond_order": 0.91, "charge": -0.99, "hydrogen_bonds_accepted": 0, "angle_from_the_leaving_atom": 101}, {"atoms": "Hf6–Cl10", "group": "Cl", "length_ang": 2.755, "bond_order": 0.39, "charge": -0.71, "hydrogen_bonds_accepted": 0, "angle_from_the_leaving_atom": 85}, {"atoms": "Hf6–O12", "group": "O", "length_ang": 1.873, "bond_order": 1.44, "charge": -0.98, "hydrogen_bonds_accepted": 1, "angle_from_the_leaving_atom": 97}]}, {"point": "held point 1", "what": "No lower saddle was found for this part, in which Hf6–N5 breaks. In its place this is the structure relaxed with N5–Hf6 held apart, from which DFT falls to the bonded side when it's let go.", "force_left_on_that_bond_eV_per_ang": 0.04, "free_energy_at_25_C_kJ_per_mol": {"ωB97M-V": -395.9, "PBE0-D3(BJ)": -378.1, "r²SCAN-D4": -396.1, "LC-ωPBE-D3(BJ)": -413.9, "ωB97M-V in C-PCM": -384.9}, "energy_without_thermal_terms_by_ωB97M-V_kJ_per_mol": -504.0, "centre": "Hf6", "centre's_charge": 1.45, "centre's_neighbours": [{"atoms": "Hf6–N5", "group": "NH₂(Hf), which leaves", "length_ang": 3.839, "bond_order": 0, "charge": -1.0, "hydrogen_bonds_accepted": 0}, {"atoms": "Hf6–N7", "group": "NH₃", "length_ang": 2.324, "bond_order": 0.39, "charge": -0.8, "hydrogen_bonds_accepted": 0, "angle_from_the_leaving_atom": 89}, {"atoms": "Hf6–N8", "group": "NH₃", "length_ang": 2.362, "bond_order": 0.36, "charge": -0.83, "hydrogen_bonds_accepted": 0, "angle_from_the_leaving_atom": 81}, {"atoms": "Hf6–N9", "group": "NH₂", "length_ang": 2.086, "bond_order": 0.91, "charge": -1.0, "hydrogen_bonds_accepted": 0, "angle_from_the_leaving_atom": 69}, {"atoms": "Hf6–Cl10", "group": "Cl", "length_ang": 2.55, "bond_order": 0.64, "charge": -0.57, "hydrogen_bonds_accepted": 0, "angle_from_the_leaving_atom": 68}, {"atoms": "Hf6–O12", "group": "O", "length_ang": 1.841, "bond_order": 1.62, "charge": -0.96, "hydrogen_bonds_accepted": 0, "angle_from_the_leaving_atom": 169}], "other_imaginary_modes_counted_as_real_per_cm": ["17i"]}, {"point": "the products' complex", "molecules": "HfH₁₂N₄O₂ + HfH₈N₃OCl", "free_energy_at_25_C_kJ_per_mol": {"ωB97M-V": -399.6, "PBE0-D3(BJ)": -382.9, "r²SCAN-D4": -402.8, "LC-ωPBE-D3(BJ)": -418.3, "ωB97M-V in C-PCM": -392.1}, "energy_without_thermal_terms_by_ωB97M-V_kJ_per_mol": -516.1, "centre": "Hf6", "centre's_charge": 1.5, "centre's_neighbours": [{"atoms": "Hf6–N5", "group": "NH₂(Hf), which leaves", "length_ang": 6.466, "bond_order": 0, "charge": -1.0, "hydrogen_bonds_accepted": 0}, {"atoms": "Hf6–N7", "group": "NH₃", "length_ang": 2.324, "bond_order": 0.39, "charge": -0.8, "hydrogen_bonds_accepted": 0}, {"atoms": "Hf6–N8", "group": "NH₃", "length_ang": 2.359, "bond_order": 0.37, "charge": -0.82, "hydrogen_bonds_accepted": 0}, {"atoms": "Hf6–N9", "group": "NH₂", "length_ang": 2.077, "bond_order": 0.95, "charge": -0.98, "hydrogen_bonds_accepted": 0}, {"atoms": "Hf6–Cl10", "group": "Cl", "length_ang": 2.545, "bond_order": 0.66, "charge": -0.57, "hydrogen_bonds_accepted": 0}, {"atoms": "Hf6–O12", "group": "O", "length_ang": 1.849, "bond_order": 1.52, "charge": -0.93, "hydrogen_bonds_accepted": 2}]}], "barrier": {"at_25_C_kJ_per_mol": {"ωB97M-V": 59.2, "PBE0-D3(BJ)": 50.2, "r²SCAN-D4": 49.6, "LC-ωPBE-D3(BJ)": 61.6, "ωB97M-V in C-PCM": 65.7}, "range_over_the_methods_kJ_per_mol": 16.1, "that_range_as_percent_of_ωB97M-V's_barrier": 27, "by_ωB97M-V_it_runs": "from intermediate 1 to held point 1", "its_parts_by_ωB97M-V_kJ_per_mol": {"energy_in_a_vacuum": 139.8, "the_continuum": -70.9, "zero_point_energy": -7.6, "thermal_enthalpy": 1.0, "minus_T_times_entropy": -3.2}, "the_same_rise_by_the_structures'_B3LYP-D4_kJ_per_mol": 42.1}, "rates": [{"celsius": 25, "barrier_by_ωB97M-V_kJ_per_mol": 59.2, "log10_of_the_rate_per_second_with_1_mol_per_L_of_etchant_with_its_parts_together": {"ωB97M-V": 2.4, "PBE0-D3(BJ)": 4.0, "r²SCAN-D4": 4.1, "LC-ωPBE-D3(BJ)": 2.0, "ωB97M-V in C-PCM": 1.3}}, {"celsius": 80, "barrier_by_ωB97M-V_kJ_per_mol": 58.7, "log10_of_the_rate_per_second_with_1_mol_per_L_of_etchant_with_its_parts_together": {"ωB97M-V": 4.2, "PBE0-D3(BJ)": 5.5, "r²SCAN-D4": 5.6, "LC-ωPBE-D3(BJ)": 3.8, "ωB97M-V in C-PCM": 3.2}}], "net_reaction": {"about": "That bond's reaction with the neutral reagent, between separate molecules in the continuum with no explicit water, each at 1 mol/L but for water, which is pure. Against eight measured equilibria, ωB97M-V's net reactions are 28 kJ/mol (109%) too favourable for the four in which HF replaces a borate's OH, and 6 (47%) off on average for the rest.", "smiles": "Cl + [NH2][Hf]([NH2])([NH2])[NH][Hf]([NH2])([NH2])[NH2] >> [NH2][Hf]([NH2])([NH2])[Cl] + [NH2][Hf]([NH2])([NH2])[NH2]", "free_energy_at_25_C_kJ_per_mol": {"ωB97M-V": -109.9, "PBE0-D3(BJ)": -112.4, "r²SCAN-D4": -112.2, "LC-ωPBE-D3(BJ)": -110.1, "CCSD(T)": -105.0, "ωB97M-V in C-PCM": -106.6}, "energy_without_thermal_terms_by_ωB97M-V_kJ_per_mol": -104.9}, "other_saddles_or_held_points": {"about": "These are the structures' own B3LYP-D4 energies, with no thermal terms, above the reactants' complex. None is on the paths above.", "list": [{"between": ["intermediate 1", "an intermediate with the bond whole, and a new group other than water on the metal"], "is_a_saddle": true, "energy_kJ_per_mol": 21.0, "changing_bonds_ang": ["N–H 1.27", "O–H 1.25"]}, {"between": ["the reactants' complex", "an intermediate with the bond whole, and a new group other than water on the metal"], "is_a_saddle": true, "energy_kJ_per_mol": 39.3, "changing_bonds_ang": ["Hf–Cl 3.79"]}, {"between": ["the products' complex", "an intermediate with the bond whole, and a new group other than water on the metal"], "is_a_saddle": true, "energy_kJ_per_mol": 71.1, "changing_bonds_ang": ["N–Hf 3.47"]}]}, "starts_in_the_search": 11710, "doubts": ["Some of these results are doubtful; see the notes after them."], "series": ["M(NH₂)₃–NHM(NH₂)₃, in which what changes is the element M", "Hf(NH₂)₃–NHHf(NH₂)₃ with each etchant"], "structures_ang": {"the separate cluster": ["N -1.636 -1.747 -0.387", "Hf -1.432 -0.371 1.144", "N -0.614 -1.346 2.783", "N -3.282 0.423 1.657", "N -0.098 1.051 0.463", "Hf 1.358 0.716 -0.966", "N 2.168 -1.188 -0.769", "N 0.540 0.934 -2.861", "N 2.884 2.105 -0.796", "H -1.476 -2.754 -0.355", "H -1.847 -1.484 -1.351", "H 0.381 -1.440 2.992", "H -1.143 -1.744 3.560", "H -3.407 1.201 2.308", "H -4.195 0.182 1.270", "H -0.136 1.984 0.888", "H 3.156 -1.442 -0.781", "H 1.620 -2.030 -0.587", "H 0.810 0.411 -3.695", "H -0.271 1.509 -3.093", "H 3.250 2.737 -1.508", "H 3.370 2.293 0.083"], "the reactants' complex": ["N 0.809 -3.702 -0.167", "Hf -0.356 -1.663 -0.498", "N -0.780 -1.944 1.955", "N 1.727 -0.899 0.374", "N -1.111 0.431 -0.091", "Hf 0.145 2.277 -0.642", "N -0.357 1.421 -2.753", "N 0.030 2.592 1.673", "N -0.190 4.274 -1.125", "Cl 1.300 0.147 3.542", "O -2.133 -2.677 -0.590", "O 1.962 1.930 -0.701", "O 0.104 -1.402 -2.295", "H 1.065 -3.887 0.807", "H 1.678 -3.746 -0.707", "H -1.761 -1.734 2.157", "H -0.624 -2.896 2.296", "H 1.965 0.004 -0.069", "H 2.516 -1.528 0.202", "H -1.105 4.725 -1.188", "H 0.238 1.817 -3.485", "H -0.198 0.391 -2.735", "H -0.923 2.768 2.006", "H 0.394 1.795 2.226", "H 0.518 4.974 -1.350", "H -1.324 1.577 -3.050", "H -2.507 -2.910 -1.451", "H -0.217 -1.323 2.557", "H 0.583 3.408 1.951", "H -1.974 0.493 -0.646", "H 1.714 -0.707 1.387", "H 0.242 -4.500 -0.471", "H -1.431 0.495 0.880"], "saddle 1": ["N 3.065 1.374 2.308", "Hf 0.937 0.543 1.649", "N 0.490 2.936 1.032", "N 2.067 0.818 -0.428", "N -1.020 0.275 0.557", "Hf -1.243 -0.603 -1.526", "N -1.614 -2.430 -2.951", "N -0.275 -2.424 -0.386", "N -3.101 0.215 -1.990", "Cl -3.325 -3.761 -0.463", "O 0.233 1.132 3.474", "O 0.021 0.368 -2.466", "O 1.316 -1.282 1.806", "H 3.220 1.204 3.306", "H 3.846 0.930 1.816", "H 1.279 3.567 1.194", "H -0.286 3.307 1.588", "H 2.515 1.729 -0.557", "H 2.802 0.117 -0.553", "H -3.282 0.999 -2.618", "H -2.072 -2.164 -3.827", "H -0.780 -2.970 -3.202", "H 0.274 -2.128 0.444", "H -1.039 -3.045 -0.081", "H -4.001 -0.123 -1.643", "H -2.251 -3.070 -2.448", "H 0.183 0.512 4.215", "H 0.224 3.064 0.052", "H 0.348 -2.992 -0.967", "H -1.536 1.161 0.543", "H 1.403 0.694 -1.219", "H 3.178 2.384 2.171", "H -1.576 -0.333 1.172"], "intermediate 1": ["N 3.011 1.351 2.288", "Hf 0.860 0.505 1.709", "N 0.446 2.880 0.985", "N 1.941 0.652 -0.398", "N -1.111 0.209 0.671", "Hf -1.451 -0.765 -1.363", "N -1.633 -2.485 -2.988", "N 0.063 -2.441 -0.522", "N -3.174 0.243 -2.012", "Cl -3.189 -2.411 0.001", "O 0.196 1.197 3.518", "O -0.147 0.192 -2.306", "O 1.244 -1.309 1.957", "H 3.182 1.233 3.291", "H 3.776 0.868 1.807", "H 1.254 3.501 1.086", "H -0.302 3.299 1.544", "H 2.410 1.541 -0.587", "H 2.651 -0.076 -0.513", "H -3.214 1.024 -2.667", "H -2.032 -2.126 -3.860", "H -0.740 -2.919 -3.237", "H 0.500 -2.138 0.369", "H -0.403 -3.332 -0.338", "H -4.131 -0.003 -1.757", "H -2.249 -3.239 -2.674", "H 0.170 0.623 4.295", "H 0.150 2.959 0.008", "H 0.830 -2.638 -1.170", "H -1.606 1.105 0.615", "H 1.239 0.508 -1.157", "H 3.135 2.349 2.093", "H -1.679 -0.356 1.314"], "held point 1": ["N -2.435 1.532 -1.966", "Hf -0.592 0.296 -1.057", "N -0.712 -0.408 -3.381", "N 0.713 2.121 -2.242", "N -0.436 1.647 0.548", "Hf 0.727 -0.927 3.147", "N 1.706 -2.168 1.442", "N -1.092 -2.115 2.221", "N 2.168 0.555 2.865", "Cl -1.170 0.535 4.021", "O 1.226 -0.718 -1.018", "O 1.309 -1.885 4.608", "O -1.716 -1.017 -0.310", "H -3.060 0.967 -2.549", "H -3.009 1.894 -1.199", "H -1.523 -1.009 -3.554", "H -0.771 0.355 -4.061", "H 0.159 2.948 -2.482", "H 1.165 1.821 -3.109", "H 3.027 0.686 3.400", "H 2.718 -2.227 1.583", "H 1.559 -1.689 0.529", "H -1.925 -2.057 2.813", "H -1.358 -1.726 1.283", "H 2.150 1.250 2.117", "H 1.369 -3.128 1.340", "H 2.043 -0.294 -1.315", "H 0.112 -0.958 -3.636", "H -0.904 -3.112 2.086", "H -0.864 1.534 1.468", "H 1.464 2.453 -1.631", "H -2.173 2.344 -2.532", "H 0.126 2.498 0.571"], "the products' complex": ["N -1.289 1.420 -2.705", "Hf 0.530 1.005 -1.185", "N -1.405 1.165 0.265", "N 0.323 3.513 -1.079", "N 2.030 1.510 -2.581", "Hf -0.270 -1.975 2.357", "N 1.443 -2.276 0.815", "N -1.369 -2.296 0.294", "N 0.772 -2.997 3.835", "Cl -2.635 -2.247 3.255", "O 1.533 1.138 0.607", "O 0.055 -0.175 2.631", "O 0.382 -0.868 -1.460", "H -2.036 0.728 -2.596", "H -0.972 1.347 -3.676", "H -2.223 0.642 -0.056", "H -1.732 2.112 0.468", "H 0.169 3.953 -1.990", "H -0.415 3.863 -0.463", "H 1.368 -2.583 4.553", "H 1.601 -3.255 0.561", "H 1.224 -1.755 -0.061", "H -1.418 -3.280 0.016", "H -0.846 -1.787 -0.454", "H 0.808 -4.012 3.943", "H 2.332 -1.924 1.178", "H 1.114 0.689 1.375", "H -1.117 0.748 1.163", "H -2.332 -1.952 0.298", "H 2.387 2.446 -2.778", "H 1.199 3.904 -0.720", "H -1.734 2.338 -2.617", "H 2.523 0.859 -3.193"]}, "notes_on_the_results": {"doubts": ["For saddle 1: the surface is so flat that the vibrations don't confirm it as a saddle.", "The highest point of the climb is held point 1, and no saddle, so the barrier is only a rough one."]}, "run_times": ["search by a learned potential (OrbMol-v2) plus a model of solvation (33 atoms): 914 s on 32 vCPUs (Intel Xeon).", "convergence of saddles, with the descents to their ends, by B3LYP-D4 in C-PCM water, in PySCF, 6 runs (33 atoms): 1,353 to 2,121 s each on 16 vCPUs (AMD EPYC, Intel Xeon).", "relaxation of the lowest candidates by B3LYP-D4 in C-PCM water, in PySCF, 6 runs (33 atoms): 72 to 887 s each on 16 vCPUs (AMD EPYC, Intel Xeon).", "search by a learned potential (OrbMol-v2) plus a model of solvation, 8 runs (11 to 33 atoms): 96 to 1,823 s each on 16 vCPUs (AMD EPYC, Intel Xeon).", "vibrations by B3LYP-D4 in C-PCM water, in PySCF, 5 runs (33 atoms): 1,330 to 1,781 s each on 32 vCPUs (AMD EPYC, Intel Xeon).", "def2-TZVPD single points in PySCF, in four functionals in SMD water, and in ωB97M-V also in C-PCM and a vacuum, 8 runs (33 atoms): 1,287 to 1,731 s each on 8 vCPUs (AMD EPYC, Intel Xeon).", "relaxation of the lowest candidates by B3LYP-D4 in C-PCM water, in PySCF (22 atoms): 542 s on 8 vCPUs (AMD EPYC).", "vibrations by B3LYP-D4 in C-PCM water, in PySCF (22 atoms): 564 s on 16 vCPUs (AMD EPYC).", "relaxation of the lowest candidates by B3LYP-D4 in C-PCM water, in PySCF, 4 runs (2 to 13 atoms): 16 to 324 s each on 4 vCPUs (AMD EPYC).", "vibrations by B3LYP-D4 in C-PCM water, in PySCF, 4 runs (2 to 13 atoms): 7 to 292 s each on 4 vCPUs (AMD EPYC, Intel Xeon).", "search by a learned potential (OrbMol-v2) plus a model of solvation (2 atoms): 9 s on 4 vCPUs (AMD EPYC).", "def2-TZVPD single points in PySCF, in four functionals in SMD water, and in ωB97M-V also in C-PCM and a vacuum, 5 runs (2 to 22 atoms): 9 to 666 s each on 4 vCPUs (AMD EPYC, Intel Xeon)."]}